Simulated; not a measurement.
{"formula": "C18H12MnN2O4", "space_group": "P-1", "property": "relaxed structure and formation energy", "method": {"name": "r²SCAN+rVV10", "program": "dft", "known_error": "On molecular and organic crystals with hydrogen in our tests, none with a Hubbard U, it put 14 formation energies 0.1 eV per atom below their measured enthalpies, and made volumes 5% too small, on average. Its competing phases and elements may have used any of our builds. Put on one zero, their energies agreed within 0.13 meV per atom in nine of ten, but about one magnetic run in fifty ended in another state."}, "notes": ["The hull is built from a list of measured and predicted phases of these elements, in the same method. Most of those were relaxed by a learned potential and then loosely by DFT, which in a few left the potential's cell as it was.", "In our tests the cohesive energies of 22 transition metals missed by 0.4 eV per atom on average, and a compound carries its elements' errors in proportion.", "The formation energy leaves out zero-point energy, which matters with so much hydrogen.", "An organic compound can lie far above the hull and still keep, since its bonds change only over high barriers.", "The groups are judged by their atoms' distances, and leave out bonds to metals.", "A label such as N1 counts that element's sites, in the structure's order.", "The formation energy is relative to N₂ molecules, H₂ molecules, antiferromagnetic δ-Mn (lower in r²SCAN+rVV10 than its usual form), graphite and O₂ molecules.", "Our list of phases has no other structure of this formula, so none was compared.", "Its gap is called direct or indirect in the zone of the magnetic cell, which is twice as large as the crystal's primitive cell and folds its bands.", "Without a U, the gap in r²SCAN+rVV10 of a compound with moments on an open d shell can be several times too narrow.", "r²SCAN+rVV10 can choose the wrong magnetic order, or give one to a crystal that really has none."], "caution": "Some of these results are doubtful; see the notes after them.", "values": {"formation_energy_eV_per_atom": -0.251, "energy_above_hull_meV_per_atom": 203, "cohesive_energy_eV_per_atom": 5.42, "band_gap_eV": 1.09, "gap_is_direct": true, "least_direct_gap_eV": 1.09, "density_g_per_cm3": 1.59, "volume_Å3_per_atom": 10.62, "magnetic_order": "antiferromagnetic", "kind_of_order_is_decided_in_this_method": true, "net_moment_μB_per_formula_unit": 0.0, "covalent_groups_of_non_metals_per_formula_unit": {"C10H8N2": 1, "C8H4O4": 1}, "dimensions_of_bonding": 3, "is_polar": false, "nearest_neighbours_Å": {"H–C": 1.08, "C–O": 1.26, "N–C": 1.34, "C–C": 1.38, "Mn–O": 2.05}, "neighbours": {"N1 and N2": "2 C at 1.34 Å (117 to 118° apart) and 1 Mn at 2.21 to 2.26 Å", "H1, H2, H3, H4, H5, H6, H7, H8, H9, H10, H11 and H12": "1 C at 1.08 to 1.09 Å", "Mn": "4 O at 2.05 to 2.38 Å and 2 N at 2.21 and 2.26 Å", "C1, C11, C13 and C16": "3 C at 1.39 to 1.49 Å", "C2 and C7": "2 O at 1.26 to 1.27 Å (122 to 124° apart) and 1 C at 1.49 Å", "C3, C4, C8, C9, C14, C15, C17 and C18": "1 H at 1.08 to 1.09 Å and 2 C at 1.38 to 1.40 Å (C–C–C 119 to 121°)", "C5, C6, C10 and C12": "1 H at 1.08 to 1.09 Å, 1 N at 1.34 Å and 1 C at 1.38 to 1.39 Å (N–C–C 123°)", "O1 and O2": "1 C at 1.26 to 1.27 Å and 1 Mn at 2.18 to 2.38 Å (C–O–Mn 85 to 94°)", "O3 and O4": "1 C at 1.26 Å and 1 Mn at 2.05 to 2.13 Å (C–O–Mn 122 to 153°)"}, "shortest_distances_of_other_pairs_Å": {"Mn–C": 2.59}, "lowest_mixture_of_other_formulas": [{"formula": "C", "share_of_atoms": 0.48}, {"formula": "NH3·H2O", "space_group": "Pbca", "share_of_atoms": 0.378, "formation_energy_eV_per_atom": -0.675}, {"formula": "MnO(OH)", "space_group": "P2_1/c", "share_of_atoms": 0.108, "formation_energy_eV_per_atom": -1.754, "structure_is_from": "the Materials Project"}, {"formula": "CH4", "space_group": "I-43m", "share_of_atoms": 0.034, "formation_energy_eV_per_atom": -0.258, "structure_is_from": "the Materials Project"}], "energy_above_that_mixture_meV_per_atom": 203}, "structure": {"cell": {"a": 8.578, "b": 9.043, "c": 11.58, "alpha": 88.64, "beta": 112.67, "gamma": 107.5}, "sites": [["N", "2i", 0.2231, 0.3451, 0.0485], ["N", "2i", 0.2028, 0.6082, 0.311], ["H", "2i", 0.0553, 0.1406, 0.0741], ["H", "2i", 0.0172, 0.4395, 0.3535], ["H", "2i", 0.049, 0.7435, 0.5163], ["H", "2i", 0.0794, 0.8918, 0.7065], ["H", "2i", 0.2432, 0.1362, 0.2931], ["H", "2i", 0.2086, 0.457, 0.5793], ["H", "2i", 0.3804, 0.1914, 0.4928], ["H", "2i", 0.3334, 0.9616, 0.1376], ["H", "2i", 0.4158, 0.7928, 0.831], ["H", "2i", 0.3819, 0.4376, 0.7396], ["H", "2i", 0.4139, 0.5448, 0.0423], ["H", "2i", 0.4054, 0.7778, 0.2857], ["Mn", "2i", -0.0234, 0.6224, 0.1319], ["C", "2i", 0.0183, 0.0841, 0.6063], ["C", "2i", 0.0364, 0.1781, 0.7175], ["C", "2i", 0.0261, 0.8555, 0.51], ["C", "2i", 0.0439, 0.9384, 0.6161], ["C", "2i", 0.1803, 0.2337, 0.1195], ["C", "2i", 0.1518, 0.5201, 0.3926], ["C", "2i", 0.2174, 0.7133, 0.9692], ["C", "2i", 0.2876, 0.2332, 0.2446], ["C", "2i", 0.2601, 0.5304, 0.5185], ["C", "2i", 0.3799, 0.4576, 0.1019], ["C", "2i", 0.3608, 0.863, 0.9827], ["C", "2i", 0.368, 0.7095, 0.3546], ["C", "2i", 0.4482, 0.3538, 0.3015], ["C", "2i", 0.4079, 0.9793, 0.0785], ["C", "2i", 0.4534, 0.8845, 0.9042], ["C", "2i", 0.433, 0.6361, 0.565], ["C", "2i", 0.4945, 0.467, 0.2257], ["C", "2i", 0.5135, 0.2733, 0.5208], ["O", "2i", 0.035, 0.8837, 0.2093], ["O", "2i", 0.1197, 0.3233, 0.7309], ["O", "2i", 0.16, 0.6178, 0.8729], ["O", "2i", 0.1678, 0.6881, 0.0589]], "relaxed_in": "r²SCAN+rVV10", "before_relaxation": {"source": "a measured one from the Crystallography Open Database", "space_group": "P-1", "cell": {"a": 9.335, "b": 10.314, "c": 11.406, "alpha": 92.02, "beta": 112.86, "gamma": 116.48}, "sites": [["N", "2i", 0.1946, 0.3548, 0.0337], ["N", "2i", 0.213, 0.6282, 0.3385], ["H", "2i", 0.0298, 0.1614, 0.042], ["H", "2i", 0.0416, 0.4604, 0.3695], ["H", "2i", 0.0609, 0.8121, 0.5461], ["H", "2i", 0.0674, 0.9598, 0.7053], ["H", "2i", 0.2114, 0.1504, 0.2382], ["H", "2i", 0.2243, 0.4677, 0.5736], ["H", "2i", 0.3796, 0.1798, 0.4413], ["H", "2i", 0.3871, 0.9688, 0.1513], ["H", "2i", 0.394, 0.7986, 0.8339], ["H", "2i", 0.4, 0.4527, 0.7406], ["H", "2i", 0.405, 0.5438, 0.0617], ["H", "2i", 0.4292, 0.7962, 0.3498], ["Mn", "2i", 0.0033, 0.6276, 0.1494], ["C", "2i", 0.0017, 0.088, 0.5962], ["C", "2i", 0.0019, 0.1836, 0.6974], ["C", "2i", 0.0363, 0.8889, 0.5263], ["C", "2i", 0.0392, 0.9771, 0.6219], ["C", "2i", 0.1462, 0.2417, 0.0877], ["C", "2i", 0.1616, 0.5349, 0.4073], ["C", "2i", 0.2269, 0.7071, 0.9822], ["C", "2i", 0.2544, 0.2336, 0.2059], ["C", "2i", 0.2712, 0.5384, 0.5311], ["C", "2i", 0.3647, 0.4647, 0.0991], ["C", "2i", 0.3672, 0.8586, 0.9906], ["C", "2i", 0.3846, 0.7297, 0.3961], ["C", "2i", 0.4286, 0.3507, 0.2768], ["C", "2i", 0.4323, 0.981, 0.0902], ["C", "2i", 0.4365, 0.8796, 0.901], ["C", "2i", 0.4486, 0.6449, 0.5922], ["C", "2i", 0.483, 0.4674, 0.2178], ["C", "2i", 0.498, 0.2574, 0.4783], ["O", "2i", 0.0912, 0.8732, 0.246], ["O", "2i", 0.0981, 0.3229, 0.7209], ["O", "2i", 0.1606, 0.6046, 0.8839], ["O", "2i", 0.189, 0.6923, 0.0767]]}}, "measured": ["The calculation began from the structure of COD 7050555 (Ma et al., New Journal of Chemistry, 2003, doi:10.1039/b301076g)."], "notes_on_the_results": {"notes": ["DFT reaches this structure both by itself and after a learned potential has taken the relaxation's first steps. No distortion of lower symmetry was looked for, except any that an order of spins or orbitals brings, so the crystal may be unstable against one.", "The crystal's relaxation moved far from the starting structure.", "Its volume ends 10% smaller and its cell's b ends 12% shorter than in the measured structure from which it began, which is beyond the usual error."]}, "run_times": {"relaxation_and_ground_state": ["The learned potential PET-OMat, first guess at the structure, which DFT may not use (74 atoms): 59 s on 4 vCPUs (Intel Xeon).", "r²SCAN+rVV10 single point, 34 runs (spin-polarised): from 9 s (74 atoms, 12 k-points, light settings) to 1.9 min (148 atoms, 36 k-points) on 16 vCPUs (AMD EPYC), summing to 17 min.", "r²SCAN+rVV10 relaxation, 6 runs (spin-polarised): from 20 s (74 atoms, 12 k-points, 2 steps) to 3.2 min (148 atoms, 8 k-points, 16 steps) on 16 vCPUs (AMD EPYC), summing to 9.2 min.", "r²SCAN+rVV10 single point with band energies, 2 runs (148 atoms, 36 k-points, spin-polarised): 2.6 min (bands at 23 k-points) and 3.7 min (bands at 45 k-points) on 16 vCPUs (AMD EPYC).", "Together these used 8.8 vCPU-hours."]}}